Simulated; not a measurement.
{"formula": "Ag4BrClF2", "space_group": "Pmmn", "property": "refractive index and optical absorption", "method": {"name": "r²SCAN by independent particles, moved to HSE06's gap, without excitons, local fields, phonons or spin–orbit coupling", "program": "dft", "known_error": "In our tests on 54 crystals with direct gaps over 1.2 eV, it missed the refractive index measured below the gap by 3% on average, while Abbe numbers were about a quarter too high, and absorption near the edge was often only half the measured."}, "notes": ["The onsets share the error of HSE06's gap. In our tests on 80 compounds of Cu or Ag, HSE06 missed the measured gap by 0.35 eV on average, and was usually too narrow.", "The remaining notes are on the crystal's structure and ground state.", "r²SCAN puts Cu's and Ag's filled d levels too high, so such a compound's gap is typically 1 to 2 eV too narrow, and can close."], "structure": {"origin_choice": 2, "cell": {"a": 5.38, "b": 8.185, "c": 7.498}, "sites": [["Ag", "2a", 0.25, 0.25, 0.1269], ["Ag", "2b", 0.25, 0.75, 0.2617], ["Ag", "4e", 0.25, 0.5711, 0.6099], ["Br", "2a", 0.25, 0.25, 0.7593], ["Cl", "2b", 0.25, 0.75, 0.8814], ["F", "4e", 0.25, 0.0351, 0.3368]], "relaxed_in": "r²SCAN", "starting_structure": "a calculated one from the Alexandria database"}, "values": {"refractive_index_at_long_wavelengths": 2.02, "electronic_permittivity": 4.08, "refractive_index_at_589_nm": 2.12, "refractive_index_at_589_nm_by_polarisation": {"along a": 2.13, "along b": 2.05, "along c": 2.17}, "birefringence_at_long_wavelengths": 0.095, "birefringence_at_589_nm": 0.12, "abbe_number": null, "onset_of_direct_absorption_at_1_per_μm_eV": 2.82, "onset_above_band_gap_eV": 1.03, "onset_of_direct_absorption_at_10_per_μm_eV": 3.53, "direct_absorption_at_589_nm_per_μm": 0, "efficiency_of_an_ideal_solar_cell_0.5_μm_thick_by_direct_absorption_percent": 5.5}, "ground_state": {"method": "r²SCAN", "program": "dft", "energy_above_hull_meV_per_atom": 40, "magnetic_order": "none"}, "notes_on_the_results": {"notes": ["Every transition is moved up by 0.95 eV, which makes the least direct gap 2.33 eV, as in HSE06. The band gap in HSE06 is 1.79 eV, and without phonons nothing is absorbed between the two.", "The transition across r²SCAN's least direct gap, at Γ, is forbidden or nearly so: its Kane energy 2|p|²/m is under 0.01 eV. The first transition at that point whose mean Kane energy is 1 eV or more lies 2.34 eV higher.", "Direct absorption that is under 1 per μm, but can still matter in a thick piece, begins at the least direct gap of 2.33 eV.", "Some polarisation reaches 1 per μm at 2.65 eV, and at 3.13 eV all of them do, a spread of 0.48 eV. By axis, it is first reached at 3.13 eV along a, 2.65 eV along b and 2.79 eV along c.", "Up to 9 eV, the mean ε₂, smoothed by 0.1 eV, has peaks of 3.0 at 4.1 eV and 3.5 at 7.7 eV.", "The mean index rises by 0.1000 from 656 to 486 nm, for an Abbe number of 11.2, which doesn't count, since the crystal absorbs at or near those wavelengths.", "Sunlight (AM1.5G) offers 19.9 mA/cm² above the band gap of 1.79 eV, of which a film 500 nm thick on a mirror, with no reflection at its front, absorbs 4.1 by direct transitions. With only the radiative loss of a perfect absorber with that gap, a film's efficiency would be 5.5%. With so indirect a gap a real film also absorbs with a phonon's help, as silicon does, and could be far more efficient."]}, "run_times": {"this_property": ["HSE06 single point with band energies (16 atoms, 54 k-points, bands at 4 k-points): 1.7 min on 16 vCPUs (Intel Xeon).", "r²SCAN single point with independent-particle optics (16 atoms, 120 k-points, 60-point k-mesh for the optics, 168 bands, k·p interpolation between the k-points): 2.0 min on 4 vCPUs (Intel Xeon).", "r²SCAN single point with independent-particle optics (16 atoms, 120 k-points, 1 k-point for the optics, 23 empty bands): 61 s on 4 vCPUs (Intel Xeon).", "Together these used 40 vCPU-minutes."]}}